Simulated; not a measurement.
{"step": "SiH3N(CH3)2* → SiH2N(CH3)2* + H*", "covered_by": "Cl*, 7 in the cell, or 7.2 a nm²", "face": "CsCl-type RuSi(110)", "about": "Part of a network of reactions for the thermal atomic layer deposition of RuSi on itself. The slab was cut from the crystal at rev-vdW-DF2's lattice (a = 2.931 Å), and is 6.3 Å thick, with its lowest 50% of atoms held and Ru and Si outermost. In rev-vdW-DF2 it had the lowest surface energy of 8 endings of 5 low-index faces that aren't polar, each in its smallest cell, at chemical potentials midway between those of the film's equilibria with its two neighbouring solids. In rev-vdW-DF2's tests of this slab with Cl, CO and an adatom, a finer k-mesh than the energies' moved an energy of adsorption by up to 0.03 eV (1.5%), a wider cell (where the site was the same) by 0.02 eV (1.1%), and more held layers by 0.04 eV (2.2%), where the percentages are of those energies' mean size. The film is taken to be this form of the crystal, though it may grow in another, or be amorphous.", "method": "Plane-wave PAW DFT in our DFT code. rev-vdW-DF2 made the structures and vibrations, from starts that learned potentials proposed, and r²SCAN+rVV10, optB88-vdW and RPBE are single points on those structures. optB88-vdW is close kin to rev-vdW-DF2, so their agreement shows little. RPBE has no dispersion, so it binds large fragments too weakly, to the slab and to each other. A star marks what is adsorbed. Energies are electronic, with no zero-point energy unless they say so. PET-MAD ran with D3 dispersion. The slab is Ru32Si32, with its lowest 32 atoms held, in a cell of 0.97 nm² by 25 Å, with a dipole correction. Its k-mesh is 2×2 shifted for structures and 3×3 for energies, which are extrapolated from a Gaussian smearing of 0.2 eV. Each energy had a search for lower electronic states. rev-vdW-DF2's also tested for a magnet, and the other methods have spin only where it found one. In a bond or a structure the slab's atoms are marked (s) and the layer's (l), and z is from the slab's highest atom under the layer alone. Atoms count as bonded within 1.22 times the sum of their covalent radii plus 0.1 Å, and hollows of different stacking aren't told apart. Wavenumbers are with the slab held still, so by the reduced mass the stretch of a bond to one of its atoms is too low, by up to about half where that atom is much the lighter. The layer is held still too, so the stretch of a heavy atom's bond to one of its light atoms can be several times too low. The layer's copies are spectators, and whatever the equation names is added to them. Every structure has that same count, which stay whole on the slab but are arranged anew, and its energy is taken against the layer alone, as its own search arranged it, which needn't be the lowest way. What is added can squeeze the spectators into the rest of a small cell, which can cost more than on a wide face at this coverage. Only a metal atom that is added, bare or in a complex, may bond to spectators, and not if one of its ligands is their like. Any other bond to one counts as another species, and so as another step. Whether such a layer would form, or last at a process's temperature, isn't tested here. Each reactant and product is at its lowest found, in a cell of its own with the whole layer. But SiH3N(CH3)2* was sought by landing the free molecule, so a lower form may lie behind a barrier. A path may pass through such a form, and the values still count from the given one.", "the_layer_alone_in_rev-vdW-DF2": {"copies_by_their_bonds": {"Cl to 1 Ru and 1 Si": 4, "Cl to 1 Ru": 1, "Cl to 2 Ru and 1 Si": 1, "Cl to 1 Si": 1}}, "search": "The learned potential PET-MAD began 18 scans and 40 guesses with the bonds half made, tried tops in 64 further arrangements of the spectators, and refined the lowest. DFT tried 2 of its lowest paths, and a lower one may exist. Moves between sites, of the spectators too, are taken to be faster than the step.", "known_errors": ["Against 15 barriers of small molecules on Ru, Rh, Ir and NiAl, derived from measurements (three are those of functionals that match molecular beams, one of them RPBE), the mean absolute error was 0.41 eV (46% of the mean size) in rev-vdW-DF2, 0.50 (55%) in r²SCAN+rVV10, 0.35 (39%) in optB88-vdW and 0.16 (18%) in RPBE. On average rev-vdW-DF2 put the 7 from the gas 0.56 eV (77%) too low, the 5 splittings on the surface 0.29 eV (31%) too low and the 3 recombinations 0.28 eV (22%) too high. In rev-vdW-DF2, 29 differences between them of over 0.2 eV (0.87 on average) were 58% off, and 86% had the right sign. So rev-vdW-DF2 missed our pass mark (0.2 eV and 25%, with differences under 50% off and 85% right in sign). RPBE met it. Trends between faces are barely tested. No measured case had a halogen, a precursor or a large ligand, or was on Mo or a silicide.", "That check is of clean faces. Among spectators only two values were checked, water's binding among O on Ru and CO's barrier to burning among O on Rh (with 0.44 of a layer, against the measured 0.5), and the mean absolute error was 0.18 eV (20% of the mean size) in rev-vdW-DF2, 0.33 (37%) in r²SCAN+rVV10, 0.18 (21%) in optB88-vdW and 0.27 (30%) in RPBE. These are too few for a pass.", "A lower arrangement may exist. A fragment that is no step's reactant has seldom had such a start.", "Of 161 random states and tops on covered faces, a search twice as long from another seed found one lower by over 0.1 eV for 29 (18%), by 1.12 eV at most, and only a higher one for 25. It found one for 1 of the 2 that had none.", "In 14 random cases with no spin in the narrower cells, VASP's r²SCAN+rVV10 gave the saddles' heights over their two ends within 0.008 eV of this program's on average (1.0% of their mean size), and 0.04 eV at worst."], "outcome": "The top is a saddle that was converged on DFT's forces, with a negative curvature along its mode. DFT relaxations from its two sides gave the structures before and after it. Those could stop at 0.05 eV/Å, so either may be a shelf and no true minimum.", "top_above_the_reactants_eV": {"covered": {"rev-vdW-DF2": 0.55, "r²SCAN+rVV10": 0.46, "optB88-vdW": 0.69, "RPBE": 0.58, "range": "0.23 eV, 40% of their mean size (0.23 eV without RPBE)"}, "clean": {"rev-vdW-DF2": 0.13, "r²SCAN+rVV10": 0.17, "optB88-vdW": 0.11, "RPBE": 0.16}}, "top_above_the_free_molecule_eV": {"covered": {"rev-vdW-DF2": -0.74, "r²SCAN+rVV10": -0.86, "optB88-vdW": -0.58, "RPBE": 0.85, "range": "1.71 eV, 226% of their mean size (0.28 eV without RPBE)", "signs": "differ, but only by RPBE's"}, "clean": {"rev-vdW-DF2": -1.97, "r²SCAN+rVV10": -2.15, "optB88-vdW": -1.83, "RPBE": -0.73}}, "rise_of_the_top_from_the_clean_face_eV": {"rev-vdW-DF2": 1.23, "r²SCAN+rVV10": 1.29, "optB88-vdW": 1.26, "RPBE": 1.57, "range": "0.34 eV, 25% of their mean size (0.06 eV without RPBE)", "signs": "agree"}, "entrance": "PET-MAD pressed the molecule through the layer onto the slab and lifted it off in several ways, and DFT relaxed only the highest point of the lowest one or two, with the height of its centre held and springs that keep its bonds from stretching far, which can raise it. A point whose layer then moved by over 0.8 Å is passed over, so the easiest way in may be lower. It lay 4.3 Å from the slab, and at -0.47 eV against the free molecule in rev-vdW-DF2. So no clear barrier over the gas was seen, but the potential may hide one further in. The layer moved by up to 0.3 Å in that relaxation, so a point further in may lie higher.", "rates": {"about": "By transition-state theory, at kT/h over the highest in free energy of the top and the two sides, with no tunnelling, diffusion or count of equivalent paths. Where two fragments meet, a constant is per site, and is to be multiplied by both coverages. The adsorbate's atoms vibrate harmonically on a rigid slab, with imaginary modes and those under 50 cm⁻¹ raised to that, which understates the entropy of what is loosely bound. They leave out the layer's own vibrations and the entropy of its arrangements. The products apart have no energy here, so no rise to them is counted.", "°C": [200, 300, 400], "forward": {"rev-vdW-DF2_zero_point_change_to_the_top_eV": -0.08, "rev-vdW-DF2_prefactor_over_the_top_at_300_°C_per_s": "1.0e+13", "log10_rate_constant_per_s": {"rev-vdW-DF2": [8.0, 8.9, 9.6], "r²SCAN+rVV10": [8.9, 9.7, 10.2], "optB88-vdW": [6.5, 7.7, 8.5], "RPBE": [7.7, 8.7, 9.4], "range": [2.4, 2.0, 1.7], "range_without_RPBE": [2.4, 2.0, 1.7]}}, "from_the_gas": {"about": "Of an ideal gas that is trapped at every collision, and then either leaves or takes this step, on 15 sites a nm². It assumes a free way to where the path begins, which may be a ready hole in the layer, so the real chance may be orders of magnitude lower.", "collisions_per_site_and_s_at_10_Pa": [9300.0, 8500.0, 7800.0], "log10_chance_per_collision_if_the_way_in_is_free": {"rev-vdW-DF2": [0.0, 0.0, -0.1], "r²SCAN+rVV10": [0.0, 0.0, 0.0], "optB88-vdW": [0.0, -0.2, -0.7], "RPBE": [-14.0, -12.4, -11.2], "range": [14.0, 12.4, 11.2], "range_without_RPBE": [0.0, 0.2, 0.7]}}}, "in_rev-vdW-DF2": {"apart": {"SiH3N(CH3)2*": "Si to 2 Ru; H to 1 Ru (×2)", "H*": "H to 1 Ru and 1 Si"}, "along_the_path": {"before": {"eV_against_the_top_on_the_structures_mesh": -0.25, "parting_Si10–H13_Å": 1.62, "bonded": "Si to 2 Ru and 1 Si; H to 1 Ru (×2); H to 1 Si"}, "top": {"eV_against_the_top_on_the_structures_mesh": 0.0, "parting_Si10–H13_Å": 2.19, "bonded": "Si to 2 Ru and 1 Si; H to 1 Ru (×2); H to 1 Si"}, "after": {"eV_against_the_top_on_the_structures_mesh": -0.26, "parting_Si10–H13_Å": 3.29, "bonded": "Si to 2 Ru and 1 Si; H to 1 Ru (×2); H to 1 Ru and 1 Si"}}, "at_the_top": {"bonds_to_the_slab_Å": {"Si10–Ru(s)": [2.35, 2.38], "Si10–Si(s)": [2.54], "H11–Ru(s)": [1.69], "H12–Ru(s)": [1.73], "H13–Si(s)": [1.61]}, "own_bonds_Å": {"C1–N5": 1.46, "N5–C6": 1.46, "N5–Si10": 1.69, "Si10–H11": 1.75, "Si10–H12": 1.71}, "bader_charge_e": 0.07, "bader_charges_e": {"C1": 0.32, "N5": -1.47, "C6": 0.33, "Si10": 1.91}, "work_function_eV": {"the_layer_alone": 5.92, "with_it": 5.15}, "wavenumbers_cm-1": "581i 48 87 108 156 195 197 206 219 307 364 379 403 471 707 754 957 989 1029 1051 1074 1123 1149 1279 1403 1418 1430 1432 1441 1467 1552 1637 1756 2907 2911 2964 2970 3021 3029", "to_the_nearest_spectators_Å": ["H4–Cl(l) 2.59", "H8–Cl(l) 2.61", "H12–Cl(l) 2.79"], "structure_Å": "C1 0.00 0.00 3.49; H2 -0.32 0.56 4.38; H3 0.69 -0.80 3.81; H4 0.54 0.69 2.83; N5 -1.17 -0.58 2.83; C6 -1.95 -1.47 3.68; H7 -2.33 -0.89 4.54; H8 -2.79 -1.90 3.14; H9 -1.32 -2.29 4.06; Si10 -1.39 -0.45 1.16; H11 -0.72 1.16 1.05; H12 -2.92 -1.21 1.09; H13 0.61 -1.21 0.65; Si(s) -0.14 -1.67 -0.70; Ru(s) -1.14 1.14 -0.58; Ru(s) -2.64 -1.37 -0.61; Cl(l) 0.98 3.03 1.80; Cl(l) -4.26 -3.58 1.79; Cl(l) -5.49 -0.19 1.50"}}, "notes": ["In RPBE the reactant lies above the free molecule at this structure, so barriers and rates from that state mean little there."], "doubts": ["Some of these results are doubtful; see the notes after them."], "notes_on_the_results": {"doubts": ["SiH3N(CH3)2*, with the layer, moves an atom of the slab by about 0.79 Å, so it doesn't simply lie on the face as that was cut.", "On PET-MAD 52 of 112 starts of SiH3N(CH3)2* on the clean face broke up, so it may split as it lands. Its state is only the lowest that stayed whole.", "The top, with the layer, moves an atom of the slab by about 0.84 Å, so it doesn't simply lie on the face as that was cut."]}, "run_times": ["a search for a fragment's layers with the learned potential PET-MAD (80 atoms): 1,948 s on 16 vCPUs (AMD EPYC).", "anneals by molecular dynamics, and relaxations with a learned potential, and not DFT (71 atoms): 162 s on one shared H100.", "relaxations with a learned potential, and not DFT (71 atoms): 2 s on one shared H100.", "rev-vdW-DF2 relaxation of a slab in our DFT code, 5 runs (71 atoms): 51 to 118 s each on 16 vCPUs (AMD EPYC).", "rev-vdW-DF2 single point on a slab in our DFT code, with a search for lower electronic states, 4 runs (71 to 84 atoms): 20 to 582 s each on 16 vCPUs (AMD EPYC, Intel Xeon).", "a search for a fragment's poses with the learned potential PET-MAD (77 atoms): 728 s on 16 vCPUs (AMD EPYC).", "a search for a step's saddles with the learned potential PET-MAD, 2 runs (77 to 84 atoms): 771 to 1,724 s each on 16 vCPUs (AMD EPYC, Intel Xeon).", "a search for a fragment's poses among spectators with the learned potential PET-MAD (84 atoms): 1,101 s on 16 vCPUs (Intel Xeon).", "rev-vdW-DF2 search for a saddle and its ends in our DFT code, with the learned potential PET-MAD choosing the steps (84 atoms): 890 s on 16 vCPUs (Intel Xeon).", "r²SCAN+rVV10 single point on a slab in our DFT code, with a search for lower electronic states, 2 runs (71 to 84 atoms): 83 to 502 s each on 16 vCPUs (AMD EPYC, Intel Xeon).", "optB88-vdW single point on a slab in our DFT code, with a search for lower electronic states, 2 runs (71 to 84 atoms): 33 to 83 s each on 16 vCPUs (AMD EPYC, Intel Xeon).", "RPBE single point on a slab in our DFT code, with a search for lower electronic states, 2 runs (71 to 84 atoms): 23 to 43 s each on 16 vCPUs (AMD EPYC, Intel Xeon).", "rev-vdW-DF2 force constants of an adsorbate by finite differences in our DFT code, 3 runs (84 atoms): 284 to 758 s each on 16 vCPUs (AMD EPYC, Intel Xeon)."]}